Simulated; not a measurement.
{"formula": "CrThS3", "space_group": "Pnma", "property": "surface energy and band edges", "of": {"face": "(1 0 0)", "termination": "2 S, with Th at 0.38 Å and S at 0.98 Å beneath it as cut"}, "method": {"name": "r²SCAN on a slab, with HSE06 for the band edges that are marked so", "program": "dft", "known_error": "Magnets with a gap are untested, and on ten faces of other crystals ionisation energies were on average 0.8 eV too low in r²SCAN and 0.4 eV off in HSE06, and up to 1.7 and 1.1 too low."}, "notes": ["The slab was started in the crystal's magnetic order, and no other was tried at the face.", "The band edges are the crystal's own, and leave out the face's states in the gap.", "The moments are sizes, for each element's outermost atoms, however deep those lie. Each is within a sphere whose radius is about 0.4 of its atom's shortest bond, so a change in that bond at the face changes the value by that alone.", "The cut breaks 10.8 Th–S (2.82 to 2.92 Å) and 7.2 Cr–S (2.79 Å) bonds per nm², for the two new faces together.", "The slab's atoms weren't shaken in DFT, so any distortion that orders the orbitals at the face may have been missed. In our tests with a U on six faces whose ions have a choice of orbitals, shaking lowered two surface energies, by 12 and 23%.", "The slab is bare and stoichiometric. A learned potential (PET-OMat) chose its cut and starting positions, from which r²SCAN relaxed it, with its middle held. A reconstruction may have been missed.", "The values leave out spin–orbit coupling.", "The remaining notes are on the crystal's structure and ground state.", "r²SCAN can choose the wrong magnetic order, or give one to a crystal that really has none."], "caution": "Some of these results are doubtful; see the notes after them.", "structure": {"cell": {"a": 7.478, "b": 8.921, "c": 6.239}, "sites": [["Cr", "4a", 0, 0, 0], ["Th", "4c", 0.1166, 0.25, 0.452], ["S", "4c", 0.4599, 0.25, 0.6352], ["S", "8d", 0.1673, 0.5567, 0.6757]], "relaxed_in": "r²SCAN", "starting_structure": "a calculated one from the Materials Project", "slab": {"atoms": 160, "thickness_A": 29.9, "surface_cell": {"a": 10.89, "b": 10.89, "gamma": 69.9}}}, "values": {"surface_energy_J_per_m2": 0.8, "ionisation_energy_eV": 4.99, "electron_affinity_eV": 4.36, "ionisation_energy_hse06_eV": 5.73, "electron_affinity_hse06_eV": 3.74, "gap_at_face_eV": 0.49, "filled_surface_states_above_valence_top_eV": 0.14, "tensile_surface_stress_averaged_over_directions_N_per_m": 0.3, "outer_atoms_move_out_from_slab_middle_A": {"S": {"least": -0.24, "greatest": -0.04}}, "moment_within_spheres_of_topmost_atoms_μB": {"Cr": 3.21}, "their_moment_within_spheres_in_the_crystal_μB": {"Cr": 3.26}}, "ground_state": {"method": "r²SCAN", "program": "dft", "energy_above_hull_meV_per_atom": 0, "magnetic_order": "antiferromagnetic"}, "notes_on_the_results": {"notes": ["Relaxing doubles the face's cell.", "It moves Th atoms by up to 1.5 Å, so the values are of a face that has rearranged, and may no longer end as it was cut.", "The gap at the face isn't converged with thickness: a thinner slab's is at most 0.11 eV.", "Another cut of this face gives 0.8 J/m².", "The remaining notes are on the crystal's structure and ground state.", "In its magnetic order, a distortion shifts atoms by up to 0.03 Å, which is averaged out in the structure that is given.", "Without a U, the gap in r²SCAN of a compound with moments on an open d shell can be several times too narrow."]}, "run_times": {"this_property": ["The learned potential PET-OMat, first guess at the structure, which DFT may not use (40 atoms): 13 s on 4 vCPUs (AMD EPYC).", "The learned potential PET-OMat, screening and relaxations of candidate slabs, 5 runs: from 61 s (at most 96 atoms, 1 face) to 6.2 min (at most 200 atoms, 8 faces) on 16 vCPUs (AMD EPYC), summing to 15 min.", "r²SCAN relaxation in a fixed cell, 9 runs (spin-polarised, cell with vacuum): from 96 s (40 atoms, 12 k-points, 7 steps) to 7.1 min (120 atoms, 6 k-points, 6 steps) on 16 vCPUs, summing to 39 min.", "r²SCAN relaxation in a fixed cell (160 atoms, 9 k-points, spin-polarised, cell with vacuum, 6 steps): 14 min on 32 vCPUs (AMD EPYC).", "r²SCAN single point, 22 runs (spin-polarised): from 27 s (40 atoms, 6 k-points, cell with vacuum) to 8.8 min (160 atoms, 9 k-points, cell with vacuum) on 16 vCPUs (AMD EPYC), summing to 49 min.", "r²SCAN single point (120 atoms, 28 k-points, spin-polarised, cell with vacuum): 6.8 min on 32 vCPUs (AMD EPYC).", "r²SCAN single point with band energies, 7 runs (spin-polarised): from 19 s (40 atoms, 18 k-points, bands at 1 k-point) to 19 min (160 atoms, 9 k-points, bands at 14 k-points, cell with vacuum) on 16 vCPUs (AMD EPYC), summing to 52 min.", "HSE06 single point with band energies (40 atoms, 8 k-points, bands at 4 k-points, spin-polarised): 84 s on 32 vCPUs (AMD EPYC).", "HSE06 single point, 4 runs (spin-polarised, cell with vacuum): from 2.6 min (40 atoms, 6 k-points) to 22 min (80 atoms, 4 k-points) on 16 vCPUs (AMD EPYC), summing to 47 min.", "HSE06 single point (80 atoms, 6 k-points, spin-polarised, cell with vacuum): 7.5 min on 32 vCPUs (AMD EPYC).", "Together these used 70 vCPU-hours.", "These runs were for 5 cuts of its faces together."]}}